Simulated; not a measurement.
{"formula": "Ca3In2As4", "space_group": "Pnnm", "property": "point defect", "of": {"defect": "Li on Ca's site", "site": ["Ca", "2a", 0, 0, 0]}, "method": {"name": "HSE06 supercell at one k-point, with the atoms held where r²SCAN+rVV10 left them after a search in PBEsol, and corrected for its size", "program": "VASP 6.6.1, with our DFT code for the band gap and the permittivities, and pydefect 0.10.1 for the correction"}, "caution": "Some of these results are doubtful; see the notes after them.", "values": {"stable_charges": null, "transition_levels": null}, "structure": {"cell": {"a": 6.606, "b": 16.095, "c": 4.314}, "sites": [["Ca", "2a", 0, 0, 0], ["Ca", "4g", 0.2779, 0.1954, 0], ["In", "4g", 0.14, 0.4117, 0], ["As", "4g", 0.2289, 0.827, 0], ["As", "4g", 0.2576, 0.5708, 0]], "relaxed_in": "r²SCAN+rVV10", "starting_structure": "a calculated one from the Materials Project"}, "ground_state": {"method": "r²SCAN+rVV10", "program": "our DFT code", "energy_above_hull_meV_per_atom": 0, "magnetic_order": "none"}, "notes_on_the_results": {"notes": ["Charges from +1 to −1 were calculated, in a supercell of 72 atoms whose images lie 10.9 Å apart. There, at one mean-value k-point, away from Γ, VASP relaxed nine defect structures with PBEsol, and then, with r²SCAN+rVV10, the best at each charge that the defect held. A relaxation stops, often at its first step in the second functional, once it is predicted to gain under 4 meV more in the first or 8 meV in the second, and that gain is counted. One that runs out of steps may have up to 50 meV left. The size correction (after Kumagai and Oba) uses a static permittivity of 16 to 24 by axis. Of two sites it is on the one that is lowest at a charge of −1, by 0.07 eV in PBEsol. Its other charges were started only there, and on another site its levels may differ.", "VASP then ran HSE06 on three of the defect's structures and on the perfect cell, with the atoms held. Those are the states that were stable in r²SCAN or might become so, and the hybrid hasn't tested any other charge. The valence-band top is the perfect cell's highest level, moved by r²SCAN's step from its k-point to the true top, and the gap of 0.9 eV is HSE06's by our DFT code.", "Its levels in HSE06 aren't settled, since not every run finished soundly.", "Counting from the valence-band top, the study from r²SCAN+rVV10's energies, in the same gap, has (0/−1) shallow, about 0.01 eV from the valence-band top by a hydrogen-like model.", "These further numbers aren't settled. By HSE06's own states, at 0 and −1, the charge is −1 throughout the gap.", "The remaining notes are on the crystal's structure and ground state.", "Learned potentials relaxed some other structures of this formula and put them higher, and DFT didn't calculate them, so one may still be lower.", "At its size, the gap in r²SCAN+rVV10 is typically 20 to 40% too narrow, by our tests, and can be under half the real one."], "on_the_method": {"known_error": "Only two deep acceptors' levels were checked, which were 0.06 and 0.13 eV deeper than measured."}}, "run_times": {"this_property": ["Our DFT code, r²SCAN single point, 2 runs (18 atoms): 15 s (24 k-points) and 22 s (84 k-points) on 4 vCPUs (AMD EPYC).", "Our DFT code, r²SCAN single point with band energies (18 atoms, 48 k-points, bands at 90 k-points): 24 s on 16 vCPUs (AMD EPYC).", "Our DFT code, r²SCAN single point with band energies (18 atoms, 48 k-points, bands at 4 k-points): 20 s on 4 vCPUs (AMD EPYC).", "Our DFT code, HSE06 single point with band energies (18 atoms, 32 k-points, bands at 1 k-point): 1.9 min on 32 vCPUs (Intel Xeon).", "Our DFT code, r²SCAN single point with band energies (18 atoms, 64 k-points, bands at 4 k-points): 21 s on 4 vCPUs (AMD EPYC).", "Our DFT code, r²SCAN DFPT Γ-point phonons, permittivity and Born charges with their ground state (18 atoms, 84 k-points, further k-points of its own for the field's response): 8.8 min on 16 vCPUs (Intel Xeon).", "pydefect, finite-size charge corrections, 10 runs: 2 to 3 s each on 4 vCPUs, summing to 21 s.", "Its runs, timed or not, include those on the perfect crystal, and the semilocal search for the defect's structures."]}}